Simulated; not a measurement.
{"formula": "Sc4MnZn3", "space_group": "P4/mmm", "property": "electric field gradients and quadrupole couplings", "method": {"name": "r²SCAN", "program": "dft", "known_error": "In our tests on 74 crystals, none a known magnet or with a U, 83 quadrupole couplings lay typically 10% from the measured ones, but small ones can be far off, and in four salts with nearly degenerate d orbitals Fe's Mössbauer splittings were mostly 1.6 to 3 times too large."}, "notes": ["The gradients are for atoms at rest. Vzz is the tensor's principal value of largest size. A coupling is the size of eQVzz/h, for the isotope's tabulated quadrupole moment Q (Stone, IAEA, INDC(NDS)-0833, 2021). A site's number counts its element's sites in the structure's order.", "The gradients are those of the magnetic state, whose order, uneven filling of the orbitals or slight distortion can give a site a gradient or an asymmetry that the structure's symmetry forbids. Where it makes a site's atoms differ, the largest is given. An NQR line leaves out the hyperfine field of that order, which would split it.", "The remaining notes are on the crystal's structure and ground state.", "r²SCAN can give a metal moments that are too large, or that the real one lacks, and can choose the wrong order."], "caution": "Some of these results are doubtful; see the notes after them.", "structure": {"cell": {"a": 3.341, "c": 13.42}, "sites": [["Sc", "2g", 0, 0, 0.1268], ["Sc", "2g", 0, 0, 0.3759], ["Mn", "1c", 0.5, 0.5, 0], ["Zn", "1d", 0.5, 0.5, 0.5], ["Zn", "2h", 0.5, 0.5, 0.2511]], "relaxed_in": "r²SCAN", "starting_structure": "a calculated one from the Alexandria database"}, "values": {"sites": {"Sc1": {"Vzz_1e21_V_per_m2": -0.36, "asymmetry": 0.0, "Vzz_axis": "along c", "isotope": "45Sc", "quadrupole_coupling_size_MHz": 1.9, "highest_NQR_line_MHz": 0.408}, "Sc2": {"Vzz_1e21_V_per_m2": -0.13, "asymmetry": 0.0, "Vzz_axis": "along c", "isotope": "45Sc", "quadrupole_coupling_size_MHz": 0.696, "highest_NQR_line_MHz": 0.149}, "Mn": {"Vzz_1e21_V_per_m2": 1.47, "asymmetry": 0.0, "isotope": "55Mn", "quadrupole_coupling_size_MHz": 11.7, "highest_NQR_line_MHz": 3.51}, "Zn1": {"Vzz_1e21_V_per_m2": -0.24, "asymmetry": 0.0, "isotope": "67Zn", "quadrupole_coupling_size_MHz": 0.696, "highest_NQR_line_MHz": 0.209}, "Zn2": {"Vzz_1e21_V_per_m2": -0.37, "asymmetry": 0.0, "isotope": "67Zn", "quadrupole_coupling_size_MHz": 1.09, "highest_NQR_line_MHz": 0.326}}}, "ground_state": {"method": "r²SCAN", "program": "dft", "energy_above_hull_meV_per_atom": 22, "magnetic_order": "ferromagnetic", "kind_of_order_is_decided_in_this_method": false}, "notes_on_the_results": {"notes": ["At Sc2, a coarser mesh of k-points changes the gradient by 6%.", "At Mn, Zn1 and Zn2, a coarser mesh of k-points may change the gradient by up to a quarter, or by 0.04 × 10²¹ V/m² where it is small.", "The remaining notes are on the crystal's structure and ground state.", "The magnetic order is undecided, since the lowest states are too close to rank with confidence."]}, "run_times": {"this_property": ["r²SCAN single point with electric field gradients, 2 runs (8 atoms, spin-polarised): 33 s (1,200 k-points) and 61 s (2,592 k-points) on 16 vCPUs (AMD EPYC)."]}}